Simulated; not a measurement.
{"formula": "PbCoF4", "space_group": "I4_1/a", "property": "refractive index and optical absorption", "method": {"name": "r²SCAN+U by independent particles, moved to HSE06's gap, without excitons, local fields, phonons or spin–orbit coupling", "program": "dft", "known_error": "We have no test on magnets, and in our tests on 54 other crystals with direct gaps over 1.2 eV, it missed the refractive index measured below the gap by 3% on average."}, "notes": ["In a magnet one shift for all transitions is crude, and those within an ion's own shell, which colour many such crystals, are missing. If p, d or f levels of Pb form a band edge, spin–orbit coupling mixes them, which can brighten a weak or forbidden transition, though not one that parity forbids, and can shrink the spread between polarisations.", "Spin–orbit coupling, which is left out, narrows the band gap by an estimated 0.22 eV, and may move the onsets by as much.", "The onsets share the error of HSE06's gap. In our tests on 44 magnetic insulators of 3d metals, HSE06 missed the measured gap, mostly an edge of absorption, by 0.7 eV on average, and was usually too wide.", "Coordinates of k are in the reciprocal axes of the conventional cell.", "The remaining notes are on the crystal's structure and ground state.", "In our tests on five chlorides and bromides, the gap in r²SCAN with a U was up to 1.5 eV too narrow. We have tested no fluoride, whose gap may be several eV too narrow.", "With spin–orbit coupling a gap in r²SCAN+U is usually too narrow, so it needn't be nearer the real one than the gap without.", "r²SCAN+U can choose the wrong magnetic order, or give one to a crystal that really has none."], "structure": {"origin_choice": 2, "cell": {"a": 5.535, "c": 11.656}, "sites": [["Pb", "4a", 0, 0.25, 0.125], ["Co", "4b", 0, 0.25, 0.625], ["F", "16f", 0.1758, 0.0091, 0.7145]], "relaxed_in": "r²SCAN+U (U = 2.3 eV on Co)", "starting_structure": "a calculated one from the Alexandria database"}, "values": {"refractive_index_at_long_wavelengths": 1.69, "electronic_permittivity": 2.85, "refractive_index_at_589_nm": 1.71, "birefringence_at_long_wavelengths": 0.001, "birefringence_at_589_nm": 0.001, "abbe_number": 41, "onset_of_direct_absorption_at_1_per_μm_eV": 5.25, "onset_above_band_gap_eV": 0.21, "onset_of_direct_absorption_at_10_per_μm_eV": 6.1, "direct_absorption_at_589_nm_per_μm": 0, "efficiency_of_an_ideal_solar_cell_0.5_μm_thick_by_direct_absorption_percent": 0.0}, "ground_state": {"method": "r²SCAN+U", "program": "dft", "energy_above_hull_meV_per_atom": 44, "magnetic_order": "antiferromagnetic"}, "notes_on_the_results": {"notes": ["Every transition is moved up by 0.92 eV, which makes the least direct gap 5.23 eV, as in HSE06. The band gap in HSE06 is 5.04 eV, and without phonons nothing is absorbed between the two.", "The transition across r²SCAN+U's least direct gap, at a point near k = (0.06, 0.56, 0), is weak: its Kane energy 2|p|²/m is 0.08 eV, as a mean over polarisations (0.09 across c and 0.04 along c). The first transition at that point whose mean Kane energy is 1 eV or more lies 2.75 eV higher.", "Some polarisation reaches 1 per μm at 5.24 eV, and at 5.33 eV all of them do, a spread of 0.09 eV. By axis, it is first reached at 5.24 eV across c and 5.33 eV along c.", "Up to 12 eV, the mean ε₂, smoothed by 0.1 eV, has peaks of 2.2 at 6.9 eV, 3.4 at 7.5 eV, 3.6 at 8.4 eV and 3.7 at 9.5 eV."]}, "run_times": {"this_property": ["HSE06 single point with band energies (12 atoms, 32 k-points, bands at 5 k-points, spin-polarised): 49 s on 16 vCPUs (Intel Xeon).", "r²SCAN+U single point with independent-particle optics (12 atoms, 200 k-points, 100-point k-mesh for the optics, 107 bands, k·p interpolation between the k-points, spin-polarised): 2.2 min on 4 vCPUs (Intel Xeon).", "r²SCAN+U single point with independent-particle optics (12 atoms, 200 k-points, 1 k-point for the optics, 32 empty bands, spin-polarised): 2.0 min on 4 vCPUs (Intel Xeon).", "Together these used 30 vCPU-minutes."]}}